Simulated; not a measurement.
{"formula": "Y4CN", "space_group": "Imma", "property": "optical response and colour of a metal", "method": {"name": "r²SCAN", "program": "dft", "known_error": "In our tests on 21 metals, its reflectance near 633 nm missed the measured one by 4 percentage points in the median, but by 19 to 28 in copper, TiN and AuAl₂, and in an earlier test by 38 in VN."}, "notes": ["The spectrum is that of independent particles, without local fields or spin–orbit coupling. The free electrons' damping isn't calculated, but taken as 0.1 eV. The transitions between bands are smeared by 0.1 eV, and their lifetimes, which would smooth peaks and dips, are left out.", "A reflectance is a flat surface's at normal incidence, and the colour is that of its mirror reflection in daylight. They and ε are means over polarisations. The film is free-standing and has that mean ε, and the sunlight is AM1.5G. The sphere is far smaller than the wavelength, and a value for a range is a mean over photon energy. The dip is the lowest clear local minimum from 390 to 750 nm, and its place is only rough.", "The lowest plasmon is taken as the first energy at which ε₁ rises through zero with an ε₂ under 2, or under 5 if that zero is sharp. The strongest peak of energy loss can lie far higher. Over 8 eV ε₁ often grazes zero, so the plasmon can be many eV wide, and another zero could have counted. Its energy hasn't been tested against measurement."], "values": {"unscreened_plasma_energy_of_free_electrons_eV": 2.58, "polarisation_of_plasmon_and_onset": "none, as they are those of the mean ε", "lowest_plasmon_eV": 12.57, "interband_onset_eV": null, "reflectance_percent": {"450 nm": 24, "550 nm": 42, "633 nm": 39, "650 nm": 39}, "permittivity_at_633_nm": {"ε1": 3.8, "ε2": 11}, "dip_in_reflectance": {"wavelength_nm": 420, "reflectance_percent": 22}, "interband_ε2": {"0.5 eV": 23, "0.75 eV": 24, "1 eV": 13, "1.25 eV": 6.4, "1.5 eV": 6.0, "2 eV": 11, "3 eV": 4.6, "5 eV": 5.6}, "colour_CIELAB": {"L*": 69, "a*": -5, "b*": 22, "C*": 22}, "sunlight_absorbed_by_an_opaque_piece_percent": 61, "daylight_through_a_10_nm_film_percent": 44, "width_of_hyperbolic_range_eV": 0.0, "absorption_of_a_small_sphere_in_water_um2_per_um3": {"400 to 700 nm": 22, "700 to 1350 nm": 10}, "mean_interband_ε2_from_800_to_2500_nm": 14}, "structure": {"cell": {"a": 7.167, "b": 7.223, "c": 10.144}, "sites": [["Y", "8h", 0, 0.0175, 0.2427], ["Y", "8i", 0.2364, 0.25, 0.0074], ["C", "4a", 0, 0, 0], ["N", "4c", 0.25, 0.25, 0.25]], "relaxed_in": "r²SCAN", "starting_structure": "a calculated one from the Alexandria database"}, "ground_state": {"method": "r²SCAN", "program": "dft", "energy_above_hull_meV_per_atom": 40, "magnetic_order": "none"}, "notes_on_the_results": {"notes": ["The free electrons' plasma energy is 2.58 eV (2.5 along a, 2.6 along b and 2.6 along c). The mean ε₁ first rises through zero at 1.28 eV, but with an ε₂ of 6.4 that is too damped to count as a plasmon. The lowest zero that is sharp, or has little loss, is the plasmon at 12.57 eV.", "Up to 8 eV, the mean ε₂ of the transitions between bands has local peaks of 11 at 2.0 eV, 6.3 at 3.8 eV and 6.2 at 6.7 eV. It is already over 1 at 0.3 eV, the lowest energy that is looked at, so no onset is given. A clear window, in which it stays under 1 just above the plasmon, is looked for only where the plasmon lies under 5 eV.", "At 633 nm, depending on the polarisation, it reflects 38% along a, 41% along b and 39% along c, a contrast of 3 points.", "Between 0.5 and 5 eV, a small sphere of it in water absorbs with its most prominent peak at 2.45 eV, where its cross-section for each volume is 32 μm² per μm³ and ε is 0.17 + 5.3i for the polarisation that absorbs most. By 5 eV that cross-section has risen further, to 42. The sphere's plasmon needs ε₁ near −3.5 and a small ε₂.", "From 7.06 eV to 7.35 eV, ε₁ is negative for one polarisation and positive for another, and that is the widest of several such stretches. But to count as hyperbolic it has to be larger in size than ε₂ in both, and no such range is 0.05 eV wide. Within that stretch it comes nearest at 7.16 eV, where ε is −0.02 + 5.9i along a, −0.27 + 5.3i along b and 0.47 + 5.3i along c."]}, "run_times": {"this_property": ["r²SCAN single point with independent-particle optics (12 atoms, 6×6×6 k-mesh, 115 empty bands): 22 min on 4 vCPUs (AMD EPYC)."]}}